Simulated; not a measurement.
{"formula": "ZrBe5", "space_group": "P6/mmm", "property": "surface energy and work function", "of": {"face": "(1 0 -1 0)", "terminations": ["ZrBe, with Be at 1.32 Å beneath it as cut", "Be, with 2 Be at 0.66 Å beneath it as cut"]}, "method": {"name": "r²SCAN on a slab", "program": "dft", "known_error": "In our r²SCAN tests, work functions were 0.2 eV too low on average and up to 0.7 (37 faces of 16 crystals), and five elements' mean surface energies within 21% of measurement; compounds' are untested."}, "notes": ["The surface stress is rough: in our test on one face of a metal, it went from 0.8 to 1.9 N/m with the mesh and the thickness.", "The cut breaks 44.4 Zr–Be (2.64 to 2.86 Å) and 31.7 Be–Be (2.17 to 2.64 Å) bonds per nm², for the two new faces together.", "The slab's two sides differ, so its energy and stress are their means, and any pair of numbers is in the order of the terminations.", "The slab is bare and stoichiometric. A learned potential (PET-OMat) chose its cut and starting positions, from which r²SCAN relaxed it, with its middle held. A reconstruction may have been missed, and no other thickness was tried."], "values": {"mean_surface_energy_J_per_m2": 2.58, "work_function_eV": [4.07, 4.67], "mean_tensile_surface_stress_averaged_over_directions_N_per_m": 1.9, "outer_atoms_move_out_from_slab_middle_A": [{"Zr": 0.01, "Be": -0.08}, {"Be": -0.1}]}, "structure": {"cell": {"a": 4.566, "c": 3.456}, "sites": [["Zr", "1a", 0, 0, 0], ["Be", "2c", "1/3", "2/3", 0], ["Be", "3g", 0.5, 0, 0.5]], "relaxed_in": "r²SCAN", "starting_structure": "a calculated one from the Materials Project", "slab": {"atoms": 24, "thickness_A": 15.8, "surface_cell": {"a": 3.46, "b": 4.57, "gamma": 90.0}}}, "ground_state": {"method": "r²SCAN", "program": "dft", "energy_above_hull_meV_per_atom": 0, "magnetic_order": "none"}, "run_times": {"this_property": ["The learned potential PET-OMat, first guess at the structure, which DFT may not use (6 atoms): 8 s on 4 vCPUs (AMD EPYC).", "The learned potential PET-OMat, screening and relaxations of candidate slabs, 3 runs (at most 112 atoms): from 41 s (1 face) to 2.8 min (12 faces) on 16 vCPUs (AMD EPYC), summing to 4.2 min.", "r²SCAN relaxation in a fixed cell, 5 runs (cell with vacuum): from 14 s (30 atoms, 64 k-points, 5 steps) to 2.5 min (60 atoms, 35 k-points, 6 steps) on 16 vCPUs, summing to 5.8 min.", "r²SCAN single point, 6 runs: from 17 s (30 atoms, 144 k-points, cell with vacuum) to 1.8 min (60 atoms, 70 k-points, cell with vacuum) on 16 vCPUs (Intel Xeon), summing to 5.2 min.", "r²SCAN single point, 3 runs (6 atoms): from 17 s (2,736 k-points) to 30 s (3,600 k-points) on 4 vCPUs (Intel Xeon), summing to 76 s.", "Together these used 4.1 vCPU-hours.", "These runs were for 5 cuts of its faces together."]}}